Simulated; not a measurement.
{"formula": "AgZn3InS5", "space_group": "P1", "property": "point defect", "of": {"defect": "Ag vacancy", "site": ["Ag", "1a", 0, 0, 0]}, "method": {"name": "DD-RSH-CAM supercell at one k-point, with the atoms held where r²SCAN left them after a search in PBEsol, and corrected for its size", "program": "VASP 6.6.1, with our DFT code for the band gap and the permittivities, and pydefect 0.10.1 for the correction", "known_error": "This sort of defect wasn't checked systematically, but donors' levels deeper than 0.1 eV were 0.4 eV from measured ones on average, and anion vacancies' 0.2 eV."}, "notes": ["Charges from +1 to −1 were calculated, in a supercell of 80 atoms whose images lie 12.2 Å apart. There, at one mean-value k-point, away from Γ, VASP relaxed nine defect structures with PBEsol, and then, with r²SCAN, the best at each charge that the defect held. A relaxation stops, often at its first step in the second functional, once it is predicted to gain under 4 meV more in the first or 8 meV in the second, and that gain is counted. One that runs out of steps may have up to 50 meV left. The size correction (after Kumagai and Oba) uses a static permittivity of 8.7 to 9.1 by axis. Of two sites it is on the one that is lowest at a charge of −1, by 0.13 eV in PBEsol. Its other charges were started only there, and on another site its levels may differ.", "Only the nearest neighbours are listed, so longer bonds may be left out.", "The remaining notes are on the crystal's structure and ground state.", "r²SCAN puts Cu's and Ag's filled d levels too high, so such a compound's gap is typically 0.6 to 1.1 eV too narrow, and can close."], "caution": "Some of these results are doubtful; see the notes after them.", "values": {"host_band_gap_eV": 3.03, "stable_charges": [1, 0, -1], "further_charges_may_be_stable": true, "transition_levels": [{"charges": "+1/0", "above_valence_band_eV": 0.26, "below_conduction_band_eV": 2.76}, {"charges": "0/-1", "above_valence_band_eV": 0.27, "below_conduction_band_eV": 2.76}]}, "structure": {"cell": {"a": 6.433, "b": 6.788, "c": 10.397, "alpha": 70.84, "beta": 89.95, "gamma": 89.91}, "sites": [["Ag", "1a", 0, 0, 0], ["Ag", "1a", 0.498, 0.5224, 0.6046], ["Zn", "1a", 0.0013, 0.1942, 0.5921], ["Zn", "1a", 0.4951, 0.9396, 0.7926], ["Zn", "1a", 0.4966, 0.3366, 0.0077], ["Zn", "1a", 0.496, 0.1272, 0.4069], ["Zn", "1a", 0.9893, 0.3921, 0.2111], ["Zn", "1a", 0.9945, 0.8012, 0.4052], ["In", "1a", 0.4966, 0.7371, 0.1987], ["In", "1a", 0.9962, 0.603, 0.803], ["S", "1a", 0.3585, 0.8151, 0.3969], ["S", "1a", 0.3602, 0.1768, 0.5982], ["S", "1a", 0.3605, 0.3867, 0.2072], ["S", "1a", 0.3802, 0.6019, 0.8181], ["S", "1a", 0.3932, 0.0177, 0.9891], ["S", "1a", 0.8579, 0.9498, 0.785], ["S", "1a", 0.8591, 0.3456, 0.0143], ["S", "1a", 0.8622, 0.1266, 0.4004], ["S", "1a", 0.8807, 0.7168, 0.2165], ["S", "1a", 0.8926, 0.5239, 0.596]], "relaxed_in": "r²SCAN", "starting_structure": "a calculated one from the Materials Project"}, "ground_state": {"method": "r²SCAN", "program": "our DFT code", "energy_above_hull_meV_per_atom": 15, "magnetic_order": "none"}, "notes_on_the_results": {"notes": ["VASP then ran DD-RSH-CAM on three of the defect's structures and on the perfect cell, with the atoms held. Those are the states that were stable in r²SCAN or might become so, and the hybrid hasn't tested any other charge. The valence-band top is the perfect cell's highest level, moved by r²SCAN's step from its k-point to the true top, and the gap of 3.0 eV is DD-RSH-CAM's by our DFT code. DD-RSH-CAM's share of exact exchange falls from 100% at short range to 17% at long range, which is the inverse of the crystal's electronic permittivity, and is half way between at 0.4 Å.", "As the Fermi level rises through the gap, the defect's charge goes from +1 to 0, then −1. (+1/0) lies 0.26 eV above the valence-band top and 2.76 eV below the conduction-band bottom. (0/−1) lies 0.27 eV above the valence-band top and 2.76 eV below the conduction-band bottom.", "Counting from the valence-band top, the study from r²SCAN's energies, in HSE06's gap of 2.4 eV, has (0/−1) at 0.27 eV. That puts (0/−1) 2.13 eV below HSE06's conduction-band bottom. That study's energy at a charge of 0 isn't plain r²SCAN's, whose self-interaction tends to spread a carrier. The trapped hole's energy is taken from its orbital, as calculated in the same structure without that carrier.", "At a charge of −1, its 4 nearest S (at first 2.53 to 2.56 Å away) move about 0.1 Å inwards. At a charge of 0, with one unpaired electron and 62% of the atoms' spin on one S and one Ag, its 4 nearest S (at first 2.53 to 2.56 Å away) move by up to 0.7 Å outwards and 0.2 Å inwards. At a charge of +1, one S atom nearby moves 1.1 Å towards the site, and then has 1 S at 2.12 Å and 1 Zn at 2.46 Å, while one other S atom moves 0.8 Å.", "At a charge of +1, DD-RSH-CAM leaves a force of 0.7 eV/Å, net of any in the perfect cell, on an atom, so that state might gain up to some tenths of an eV by relaxing.", "No starting structure put a second hole into the first one's distortion, so a state with two may lie lower than any here, which would deepen its level or add one.", "The charge 0 is stable by only 0.01 eV, which is within this method's error, so it may not be stable at all."]}, "run_times": {"this_property": ["Our DFT code, r²SCAN DFPT permittivity and Born charges with their ground state (20 atoms, 36 k-points, further k-points of its own for the field's response): 1.9 min on 16 vCPUs (AMD EPYC).", "Our DFT code, RPA@r²SCAN dielectric matrix at one q-point with its ground state (20 atoms, 2 k-points, 1,789 empty bands, 150 eV screening cutoff): 1.7 min on 16 vCPUs (Intel Xeon).", "Our DFT code, DD-RSH-CAM single point (20 atoms, 24 k-points): 98 s on 32 vCPUs (AMD EPYC).", "Our DFT code, r²SCAN single point (20 atoms, 24 k-points): 15 s on 4 vCPUs (AMD EPYC).", "Our DFT code, HSE06 single point (20 atoms, 24 k-points): 79 s on 32 vCPUs (AMD EPYC).", "Our DFT code, r²SCAN single point with band energies (20 atoms, 54 k-points, bands at 4 k-points): 31 s on 4 vCPUs (AMD EPYC).", "Our DFT code, r²SCAN DFPT Γ-point phonons, permittivity and Born charges with their ground state (20 atoms, 36 k-points, further k-points of its own for the field's response): 11 s on one H100 GPU.", "pydefect, finite-size charge corrections, 16 runs: 2 s each on 4 vCPUs (AMD EPYC), summing to 32 s.", "Its runs, timed or not, include those on the perfect crystal, and the semilocal search for the defect's structures."]}}